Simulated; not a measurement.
{"formula": "YbCuAl2", "space_group": "R-3m", "property": "electric field gradients and quadrupole couplings", "method": {"name": "r²SCAN", "program": "dft", "known_error": "In our tests on 74 crystals, 83 quadrupole couplings of various elements lay typically 10% from the measured ones, and within 25% four times in five, though small ones can be far off."}, "notes": ["The gradients are for atoms at rest. Vzz is the tensor's principal value of largest size. A coupling is the size of eQVzz/h, for the isotope's tabulated quadrupole moment Q (Stone, IAEA, INDC(NDS)-0833, 2021). A site's number counts its element's sites in the structure's order.", "Spin–orbit coupling is left out, which can move the gradients at and beside Yb. In our tests it moved some heavy elements' by next to nothing, and Bi's in Bi₂Se₃ by over half.", "The remaining notes are on the crystal's structure and ground state.", "r²SCAN binds trivalent Yb too weakly, by about 0.6 eV for each Yb atom beyond its usual error, and divalent YbCl₂ by 0.4, in our tests against measurement. It also puts Yb's filled 4f levels too high, which narrows the gap of a compound of divalent Yb or closes it."], "caution": "Some of these results are doubtful; see the notes after them.", "structure": {"cell": {"a": 5.416, "c": 25.123}, "sites": [["Yb", "3a", 0, 0, 0], ["Yb", "6c", 0, 0, 0.1441], ["Cu", "3b", 0, 0, 0.5], ["Cu", "6c", 0, 0, 0.3345], ["Al", "18h", 0.1663, 0.8337, 0.2534]], "relaxed_in": "r²SCAN", "starting_structure": "a calculated one from the Materials Project"}, "values": {"sites": {"Yb1": {"Vzz_1e21_V_per_m2": null}, "Yb2": {"Vzz_1e21_V_per_m2": null}, "Cu1": {"Vzz_1e21_V_per_m2": 1.4, "asymmetry": 0.0, "Vzz_axis": "along c", "isotope": "63Cu", "quadrupole_coupling_size_MHz": 7.44, "highest_NQR_line_MHz": 3.72}, "Cu2": {"Vzz_1e21_V_per_m2": -1.2, "asymmetry": 0.0, "Vzz_axis": "along c", "isotope": "63Cu", "quadrupole_coupling_size_MHz": 6.4, "highest_NQR_line_MHz": 3.2}, "Al": {"Vzz_1e21_V_per_m2": -0.9, "asymmetry": 0.71, "isotope": "27Al", "quadrupole_coupling_size_MHz": 3.18, "highest_NQR_line_MHz": 0.883}}}, "ground_state": {"method": "r²SCAN", "program": "dft", "energy_above_hull_meV_per_atom": 8, "magnetic_order": "none"}, "notes_on_the_results": {"notes": ["In 10²¹ V/m², Vzz comes out as +6.85 (asymmetry 0.00) at Yb1 and −2.16 (asymmetry 0.00) at Yb2. That isn't given as a value, since the f shell may be partly filled, and this calculation can't be relied on for which of its orbitals are filled.", "By Löwdin's projections, Cu1's d orbitals hold 9.67 electrons, and dxy + dx²−y² − (dxz + dyz)/2 − dz² is +0.02, with z along the axis of Vzz; Cu2's d orbitals hold 9.71 electrons, and dxy + dx²−y² − (dxz + dyz)/2 − dz² is +0.05, with z along the axis of Vzz. These counts move charge from anions to cations, so they compare only between sites with like neighbours, and to about 0.03 electron. A positive imbalance makes Vzz more positive, but uneven p orbitals, which aren't counted, often outweigh it.", "At Al, a coarser mesh of k-points may change the gradient by up to a quarter, or by 0.04 × 10²¹ V/m² where it is small.", "The remaining notes are on the crystal's structure and ground state.", "Spin–orbit coupling takes the ground state's density of states at the Fermi level from 0.67 to 1.18 per eV per atom. So large a change may come from a sharp peak, and is then unreliable."]}, "run_times": {"this_property": ["r²SCAN single point with electric field gradients (12 atoms, 864 k-points): 19 s on 16 vCPUs (AMD EPYC).", "r²SCAN single point with electric field gradients (12 atoms, 500 k-points): 42 s on 4 vCPUs (AMD EPYC).", "r²SCAN single point (12 atoms, 500 k-points): 52 s on 4 vCPUs (AMD EPYC).", "Together these used 11 vCPU-minutes."]}}